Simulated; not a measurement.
{"material": "amorphous SiO₂/largely crystalline HfO₂ with an oxide layer of 75% Ho and 25% Ba", "family": "dipole layers between amorphous silica and largely crystalline hafnia", "design": {"dopant": "Ba", "codopant": "Ho", "share": 75}, "added_cations_1e14_per_cm2": {"Ba": 1.81, "Ho": 5.44}, "method": "Learned potentials made this structure. NEP89 quenched the two films, and PET-MAD relaxed them, and then, with every mass set to 25 u, melted the middle of the stack at 5000 K, held it at 3200 K for 4.5 ps, cooled it to 1400 K in 9 ps and then to 100 K, and relaxed it. r²SCAN in our DFT code at 500 eV (PAW, Γ point, dipole correction) then relaxed it for up to 12 steps, towards 0.12 eV/Å. Atoms tagged 0 stayed where the potentials put them, and those tagged 2 moved as one body. The undoped stacks' and crystalline oxides' values were calculated beforehand in our DFT code, with the same PAW files. A threshold shift is the vacuum step of a blank, which is the same stack with a layer of HfO₂, less this stack's. The learned potential is poor for open 4f shells, so it melted Y in place of Ho, and only the DFT relaxation tells the two apart. There Ho is trivalent, with its 4f electrons held in the core, so their levels are left out of the gap.", "check_against_measurements": "This method missed its check: for six elements, differences between mean shifts were 0.32 V off, where 0.25 was allowed and predicting no change gives 0.44. That supports a large change's direction, and not its size. The other quantities are unchecked. No measured shift was compared for Ba. No measured shift was compared for Ho.", "limits": "There is no silicon channel, gate metal or fixed charge, and the layer was put at the interface by hand. The potentials have no explicit long-range electrostatics. PET-MAD's energies favour large dipoles more than r²SCAN's do, so it probably exaggerates differences between layers. The slab's free faces can set its gap. The melt's height is fixed by an assumed volume for each oxide, which the added thickness mostly repeats.", "note": "This is one small glass. Its step scatters from glass to glass by 0.6 to 1.2 V, depending on the layer, so only the mean of many is a prediction. A state's shares are as our DFT code divides it among the atoms, and another division would give other shares.", "caution": "Some of these results are doubtful; see the notes after them.", "zero_of_the_shifts": "The blank only adds HfO₂ to HfO₂, which should shift nothing, yet its vacuum step lies 0.26 ± 0.05 V from that of the stack with no layer, for an unknown cause. So the zero of these shifts is unsure by about that much, and those from the blank were mostly more negative than the measured ones.", "threshold_shift_of_all_cells_V": {"mean": -0.553, "standard_error": 0.078, "cells": 128, "mean_from_the_stack_with_no_layer": -0.289}, "r2SCAN": {"vacuum_step_hafnia_less_silica_eV": -0.943, "slab_gap_eV": 4.509, "highest_filled_state_shares": {"O": 0.96, "Si": 0.0, "Hf": 0.04, "Ba": 0.0, "Ho": 0.0}, "lowest_empty_state_shares": {"O": 0.64, "Si": 0.1, "Hf": 0.1, "Ba": 0.09, "Ho": 0.07}, "threshold_shift_V": -0.582, "largest_force_left_eV_per_angstrom": 0.054, "dopants": {"Ba": {"effective_coordination_number": 5.77, "oxygen_bond_angstrom": 2.885, "share_of_its_oxygens_on_Si": 1.0, "share_of_its_oxygens_on_Hf": 0.33}, "Ho": {"effective_coordination_number": 5.49, "oxygen_bond_angstrom": 2.236, "share_of_its_oxygens_on_Si": 0.27, "share_of_its_oxygens_on_Hf": 0.77}}, "Si_O_Si_bridges": 41, "oxygens_on_one_Si": 15, "O_O_bonds": 0}, "structure_from_the_learned_potentials": {"cell_angstrom": [10.5, 10.5, 29.0], "elements": "O Si Si O O O Si O O O O Si O Si Si O Si Si O O O Si Si O O O O O O O O O Si O O O Si Si O O O Si O O O O Si O Si O Si O O O O Si O O Si Si O O Si Si O O Si O Si O O O Hf O O Hf O O Hf O O O Hf Hf Hf O O Hf O O Hf O O Hf O O O Hf O O O O O O Hf Hf O O O O O O O O O O O Hf Hf O O O O O O Hf Hf O O Hf O O Hf Hf Hf O O O O Hf O Hf Hf Hf O O O O Ba Ho Ho O O Ba O O Ho O Ho Ho O Ho O", "tags": "1101111001111010111110111011011110010100000000110000011001111100100100001221221122211221221112221111111221112112122212211121221222112222211112211111111111111111111", "positions_angstrom": [[4.053, 2.056, 9.196], [1.902, 9.941, 8.597], [0.545, 3.571, 8.639], [2.973, 4.126, 10.848], [0.101, 4.785, 9.711], [9.026, 5.144, 14.156], [3.748, 0.771, 12.713], [4.433, 6.752, 5.052], [5.133, 9.379, 5.548], [4.241, 10.157, 15.953], [4.951, 5.57, 9.314], [9.207, 5.306, 10.642], [10.478, 4.041, 16.4], [8.955, 9.348, 6.689], [5.701, 9.622, 16.293], [5.259, 4.156, 5.108], [8.793, 6.109, 12.941], [8.07, 8.158, 15.055], [8.949, 9.494, 15.116], [3.39, 9.882, 9.381], [8.998, 3.757, 11.199], [8.358, 6.497, 7.942], [2.873, 8.47, 13.322], [6.989, 2.004, 11.435], [5.387, 0.7, 12.853], [4.256, 7.725, 7.49], [8.762, 6.479, 9.508], [10.116, 6.069, 11.866], [6.817, 6.023, 7.866], [7.828, 2.86, 16.469], [7.77, 5.894, 11.691], [0.708, 10.385, 9.657], [3.988, 0.623, 8.42], [9.848, 2.943, 7.665], [9.446, 10.3, 7.903], [3.376, 9.724, 12.392], [4.066, 5.213, 5.486], [2.919, 2.646, 10.273], [5.896, 3.523, 7.519], [5.955, 1.586, 5.593], [10.474, 4.151, 5.376], [6.244, 3.152, 5.973], [1.408, 8.662, 7.726], [2.59, 8.597, 5.485], [10.284, 9.016, 5.763], [8.441, 7.936, 7.263], [7.988, 2.756, 10.447], [1.47, 2.529, 9.447], [6.064, 0.06, 6.207], [7.864, 3.404, 5.786], [1.165, 8.214, 6.193], [2.559, 4.74, 5.039], [1.379, 4.453, 7.542], [8.926, 1.601, 9.749], [3.078, 1.599, 11.492], [1.242, 4.994, 5.99], [0.971, 6.608, 6.022], [2.634, 6.639, 9.222], [6.65, 1.78, 13.022], [9.54, 0.089, 9.494], [8.817, 9.597, 10.535], [7.165, 3.901, 9.561], [9.262, 3.897, 6.45], [3.867, 6.323, 8.279], [1.789, 7.644, 12.444], [5.434, 0.229, 7.706], [4.122, 8.143, 5.892], [2.572, 0.563, 7.538], [6.134, 4.733, 8.58], [9.126, 5.378, 7.092], [7.634, 10.082, 6.05], [3.843, 5.244, 7.085], [8.597, 4.808, 16.115], [5.529, 7.624, 22.145], [5.528, 10.347, 21.951], [2.141, 4.991, 19.839], [9.029, 7.623, 22.143], [7.281, 5.137, 23.906], [4.895, 6.493, 15.086], [3.81, 4.864, 15.167], [9.031, 10.347, 21.952], [0.278, 2.696, 23.956], [9.029, 3.844, 23.533], [8.907, 4.805, 19.891], [7.268, 2.287, 18.617], [3.778, 5.138, 23.906], [9.027, 2.373, 22.143], [2.429, 0.485, 15.732], [3.778, 7.946, 23.958], [7.278, 2.696, 23.961], [9.129, 10.243, 19.793], [0.335, 1.078, 20.237], [3.504, 8.94, 19.442], [9.03, 9.093, 23.535], [0.279, 7.946, 23.958], [0.28, 10.388, 23.908], [0.287, 1.046, 15.821], [3.859, 7.35, 18.309], [3.84, 3.727, 20.042], [5.509, 1.135, 18.372], [7.315, 6.211, 20.293], [2.16, 0.656, 17.997], [3.807, 7.428, 16.338], [0.278, 5.138, 23.906], [2.03, 3.843, 23.532], [8.619, 0.919, 15.709], [8.836, 0.722, 17.944], [7.393, 1.017, 20.263], [7.279, 10.386, 23.908], [3.626, 0.998, 20.275], [6.068, 3.034, 13.786], [9.031, 5.097, 21.948], [3.758, 6.285, 20.274], [2.03, 10.346, 21.951], [5.53, 5.098, 21.95], [5.53, 2.373, 22.146], [7.645, 8.951, 19.623], [5.53, 3.844, 23.533], [7.278, 6.509, 22.432], [9.229, 3.06, 19.045], [5.503, 3.55, 18.093], [0.257, 5.692, 20.217], [2.03, 2.372, 22.143], [1.862, 3.443, 18.538], [3.779, 2.697, 23.959], [3.779, 1.257, 22.434], [5.525, 4.876, 19.813], [7.28, 7.945, 23.96], [2.028, 5.097, 21.95], [2.029, 9.093, 23.534], [2.991, 1.326, 14.032], [0.257, 9.102, 19.482], [0.278, 6.508, 22.432], [5.53, 9.094, 23.535], [0.278, 1.258, 22.433], [2.029, 7.624, 22.142], [3.779, 10.387, 23.909], [5.513, 6.262, 18.334], [7.101, 3.665, 20.102], [1.91, 10.18, 19.798], [6.49, 5.321, 15.637], [7.278, 1.258, 22.434], [3.778, 6.509, 22.432], [3.788, 2.232, 18.615], [8.377, 7.633, 13.484], [6.769, 0.307, 16.152], [8.502, 7.092, 16.158], [8.004, 1.216, 13.775], [10.433, 9.65, 12.808], [1.831, 5.909, 11.002], [2.085, 4.46, 16.495], [8.514, 5.44, 18.037], [5.7, 8.821, 17.724], [6.688, 8.261, 11.0], [6.408, 8.414, 15.238], [2.342, 6.011, 18.082], [5.591, 10.019, 19.747], [3.311, 2.466, 16.532], [0.247, 2.071, 17.911], [5.394, 3.339, 15.758], [2.06, 9.249, 14.55], [7.429, 7.325, 18.26], [4.187, 7.502, 13.499]]}, "structure_after_r2SCAN": {"cell_angstrom": [10.5, 10.5, 29.0], "elements": "O Si Si O O O Si O O O O Si O Si Si O Si Si O O O Si Si O O O O O O O O O Si O O O Si Si O O O Si O O O O Si O Si O Si O O O O Si O O Si Si O O Si Si O O Si O Si O O O Hf O O Hf O O Hf O O O Hf Hf Hf O O Hf O O Hf O O Hf O O O Hf O O O O O O Hf Hf O O O O O O O O O O O Hf Hf O O O O O O Hf Hf O O Hf O O Hf Hf Hf O O O O Hf O Hf Hf Hf O O O O Ba Ho Ho O O Ba O O Ho O Ho Ho O Ho O", "tags": "1101111001111010111110111011011110010100000000110000011001111100100100001221221122211221221112221111111221112112122212211121221222112222211112211111111111111111111", "positions_angstrom": [[4.055, 2.062, 9.146], [1.908, 9.943, 8.579], [0.545, 3.571, 8.639], [2.994, 4.064, 10.86], [0.101, 4.766, 9.696], [9.078, 5.009, 14.062], [3.812, 0.596, 12.565], [4.433, 6.752, 5.052], [5.133, 9.379, 5.548], [4.316, 9.943, 15.868], [4.941, 5.55, 9.308], [9.185, 5.28, 10.604], [10.521, 3.784, 16.259], [8.955, 9.348, 6.689], [5.78, 9.422, 16.197], [5.259, 4.156, 5.108], [8.823, 6.012, 12.885], [8.143, 7.998, 15.009], [9.045, 9.316, 15.068], [3.392, 9.89, 9.357], [9.024, 3.719, 11.173], [8.358, 6.497, 7.942], [2.966, 8.312, 13.216], [6.989, 1.954, 11.333], [5.467, 0.434, 12.606], [4.256, 7.725, 7.49], [8.789, 6.469, 9.493], [10.126, 6.03, 11.819], [6.817, 6.023, 7.866], [7.859, 2.65, 16.318], [7.776, 5.824, 11.653], [0.724, 10.367, 9.652], [3.982, 0.624, 8.392], [9.848, 2.943, 7.665], [9.446, 10.3, 7.903], [3.392, 9.559, 12.236], [4.066, 5.213, 5.486], [2.928, 2.603, 10.249], [5.896, 3.523, 7.519], [5.955, 1.586, 5.593], [10.474, 4.151, 5.376], [6.244, 3.152, 5.973], [1.408, 8.662, 7.726], [2.59, 8.597, 5.485], [10.284, 9.016, 5.763], [8.441, 7.936, 7.263], [8.015, 2.737, 10.401], [1.471, 2.515, 9.434], [6.064, 0.06, 6.207], [7.864, 3.404, 5.786], [1.165, 8.214, 6.193], [2.559, 4.74, 5.039], [1.379, 4.453, 7.542], [8.963, 1.59, 9.717], [3.109, 1.49, 11.413], [1.242, 4.994, 5.99], [0.971, 6.608, 6.022], [2.623, 6.623, 9.21], [6.694, 1.549, 12.886], [9.554, 0.069, 9.496], [8.846, 9.592, 10.555], [7.209, 3.909, 9.53], [9.262, 3.897, 6.45], [3.867, 6.323, 8.279], [1.862, 7.462, 12.402], [5.434, 0.229, 7.706], [4.122, 8.143, 5.892], [2.57, 0.558, 7.508], [6.134, 4.733, 8.58], [9.126, 5.378, 7.092], [7.634, 10.082, 6.05], [3.843, 5.244, 7.085], [8.664, 4.577, 15.997], [5.582, 7.289, 21.982], [5.581, 10.012, 21.789], [2.191, 4.706, 19.676], [9.082, 7.288, 21.981], [7.334, 4.802, 23.744], [4.955, 6.278, 14.943], [3.861, 4.662, 15.055], [9.084, 10.012, 21.789], [0.331, 2.362, 23.794], [9.082, 3.51, 23.37], [8.963, 4.526, 19.735], [7.327, 2.006, 18.473], [3.831, 4.803, 23.744], [9.08, 2.038, 21.981], [2.526, 0.296, 15.624], [3.831, 7.611, 23.796], [7.331, 2.361, 23.799], [9.187, 9.942, 19.628], [0.389, 0.789, 20.063], [3.566, 8.664, 19.28], [9.083, 8.759, 23.372], [0.332, 7.611, 23.795], [0.333, 10.053, 23.746], [0.364, 0.852, 15.693], [3.904, 7.066, 18.16], [3.887, 3.436, 19.897], [5.56, 0.854, 18.235], [7.356, 5.91, 20.129], [2.227, 0.409, 17.85], [3.893, 7.217, 16.198], [0.331, 4.803, 23.744], [2.082, 3.509, 23.37], [8.684, 0.743, 15.576], [8.902, 0.474, 17.785], [7.449, 0.717, 20.098], [7.332, 10.052, 23.746], [3.686, 0.699, 20.119], [6.067, 2.721, 13.727], [9.084, 4.762, 21.786], [3.806, 5.99, 20.111], [2.083, 10.012, 21.789], [5.582, 4.763, 21.788], [5.582, 2.038, 21.983], [7.702, 8.665, 19.477], [5.582, 3.509, 23.371], [7.331, 6.174, 22.27], [9.292, 2.798, 18.878], [5.555, 3.279, 17.953], [0.317, 5.409, 20.066], [2.082, 2.037, 21.981], [1.907, 3.166, 18.381], [3.832, 2.362, 23.797], [3.832, 0.922, 22.272], [5.579, 4.588, 19.659], [7.332, 7.611, 23.798], [2.081, 4.763, 21.787], [2.082, 8.759, 23.371], [3.146, 1.132, 13.929], [0.322, 8.826, 19.282], [0.331, 6.173, 22.27], [5.583, 8.759, 23.372], [0.33, 0.923, 22.271], [2.082, 7.289, 21.979], [3.832, 10.053, 23.747], [5.56, 5.995, 18.187], [7.16, 3.374, 19.945], [1.97, 9.889, 19.642], [6.535, 5.114, 15.514], [7.331, 0.923, 22.272], [3.831, 6.174, 22.27], [3.845, 1.956, 18.486], [8.416, 7.522, 13.432], [6.843, 0.111, 16.032], [8.555, 6.907, 16.088], [8.052, 0.944, 13.588], [10.533, 9.543, 12.723], [1.815, 5.821, 10.944], [2.13, 4.175, 16.352], [8.585, 5.201, 17.899], [5.792, 8.583, 17.602], [6.636, 8.367, 11.281], [6.481, 8.239, 15.125], [2.42, 5.704, 17.904], [5.654, 9.745, 19.597], [3.381, 2.248, 16.395], [0.315, 1.783, 17.802], [5.436, 3.16, 15.66], [2.172, 9.078, 14.449], [7.451, 7.044, 18.133], [4.321, 7.393, 13.37]]}, "notes_on_the_results": {"known_limit": "Where our DFT code holds a lanthanide's 4f shell in the core, it uses pslibrary's PAW files with an added f projector. That projector was set by agreement with VASP, so a repeat in VASP isn't wholly independent. "}, "run_times": ["melt and quench of 2 cells with the learned potential PET-MAD, 64 runs (163 atoms): 2,783 to 5,676 s each on 4 vCPUs (AMD EPYC, Intel Xeon).", "r²SCAN relaxation in our DFT code, 128 runs (163 atoms): 131 to 1,271 s each on 16 vCPUs (AMD EPYC, Intel Xeon).", "HSE06 single point in our DFT code, 4 runs (163 atoms): 660 to 1,453 s each on 16 vCPUs (Intel Xeon)."]}